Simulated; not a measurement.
{"formula": "In2SnSb3", "space_group": "Cc", "property": "electric field gradients and quadrupole couplings", "method": {"name": "r²SCAN+rVV10", "program": "dft", "known_error": "In our tests on 74 crystals, 83 quadrupole couplings of various elements lay typically 10% from the measured ones, and within 25% four times in five, though small ones can be far off."}, "notes": ["The gradients are for atoms at rest. Vzz is the tensor's principal value of largest size. A coupling is the size of eQVzz/h, for the isotope's tabulated quadrupole moment Q (Stone, IAEA, INDC(NDS)-0833, 2021). A site's number counts its element's sites in the structure's order.", "Spin–orbit coupling is left out, which can move the gradients at and beside In, Sn and Sb. In our tests it moved some heavy elements' by next to nothing, and Bi's in Bi₂Se₃ by over half."], "caution": "Some of these results are doubtful; see the notes after them.", "structure": {"cell": {"a": 7.862, "b": 13.83, "c": 8.484, "beta": 111.82}, "sites": [["In", "4a", 0, 0.0761, 0], ["In", "4a", 0.0091, 0.2526, 0.5049], ["Sn", "4a", -0.0073, 0.4052, 0.9844], ["Sb", "4a", 0.3892, 0.0759, 0.1161], ["Sb", "4a", 0.3956, 0.2597, 0.6456], ["Sb", "4a", 0.3841, 0.4114, 0.1364]], "relaxed_in": "r²SCAN+rVV10", "starting_structure": "a calculated one from the Alexandria database"}, "values": {"sites": {"In1": {"Vzz_1e21_V_per_m2": -2.51, "asymmetry": 0.71, "isotope": "115In", "quadrupole_coupling_size_MHz": 46.9, "highest_NQR_line_MHz": 7.48}, "In2": {"Vzz_1e21_V_per_m2": 2.45, "asymmetry": 0.77, "isotope": "115In", "quadrupole_coupling_size_MHz": 45.7, "highest_NQR_line_MHz": 7.23}, "Sn": {"Vzz_1e21_V_per_m2": -2.76, "asymmetry": 0.94}, "Sb1": {"Vzz_1e21_V_per_m2": 14.5, "asymmetry": 0.21, "Vzz_axis": "at 84° to its shortest bond (to In)", "isotope": "121Sb", "quadrupole_coupling_size_MHz": 190, "highest_NQR_line_MHz": 56.6}, "Sb2": {"Vzz_1e21_V_per_m2": 8.26, "asymmetry": 0.52, "Vzz_axis": "at 85° to its shortest bond (to In)", "isotope": "121Sb", "quadrupole_coupling_size_MHz": 108, "highest_NQR_line_MHz": 31.0}, "Sb3": {"Vzz_1e21_V_per_m2": -4.82, "asymmetry": 0.85, "Vzz_axis": "at 42° to its shortest bond (to In)", "isotope": "121Sb", "quadrupole_coupling_size_MHz": 63.3, "highest_NQR_line_MHz": 17.2}}}, "ground_state": {"method": "r²SCAN+rVV10", "program": "dft", "energy_above_hull_meV_per_atom": 107, "magnetic_order": "none"}, "notes_on_the_results": {"notes": ["By Löwdin's projections, Sb1's p orbital along the axis of Vzz holds 1.05 electrons, and the two across it 1.18 each on average; Sb2's p orbital along the axis of Vzz holds 1.10 electrons, and the two across it 1.18 each on average; Sb3's p orbital along the axis of Vzz holds 1.18 electrons, and the two across it 1.13 each on average. These counts move charge from anions to cations, so they compare only between sites with like neighbours, and to about 0.03 electron. In our tests an imbalance of under 0.2 electron followed the gradient poorly.", "At In1, In2 and Sn, a coarser mesh of k-points may change the gradient by up to a quarter, or by 0.04 × 10²¹ V/m² where it is small.", "Where the asymmetry is near 1, Vzz's sign and axis say little."]}, "run_times": {"this_property": ["r²SCAN+rVV10 single point with electric field gradients, 2 runs (12 atoms): 31 s (240 k-points) and 62 s (448 k-points) on 16 vCPUs.", "r²SCAN+rVV10 single point (12 atoms, 240 k-points): 45 s on 16 vCPUs (Intel Xeon).", "Together these used 37 vCPU-minutes."]}}